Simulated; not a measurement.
{"formula": "BaLaCuSe3", "space_group": "Pnma", "property": "surface energy and band edges", "of": {"face": "(1 0 1)", "termination": "Cu, with half a plane of Se at 0.43 Å and Se at 0.93 Å beneath it as cut"}, "method": {"name": "r²SCAN+rVV10 on a slab, with HSE06 for the band edges that are marked so", "program": "dft", "known_error": "In our tests on ten faces, ionisation energies were on average 0.4 eV off in HSE06 and 0.8 in r²SCAN, and up to 1.1 and 1.7 too low (MgO), and seven faces' affinities 0.3 and 0.4 eV off on average, and up to 0.9 and 1.2; the surface energy is untested."}, "notes": ["The band edges are the crystal's own, and leave out the face's states in the gap.", "The cut isn't flat, but goes round some atoms.", "The cut breaks 5.3 Ba–Se (3.32 Å), 2.6 Cu–Se (2.46 Å) and 2.6 La–Se (2.96 Å) bonds per nm², for the two new faces together.", "The slab is bare and stoichiometric. A learned potential (PET-OMat) chose its cut and starting positions, from which r²SCAN+rVV10 relaxed it, with its middle held. A reconstruction may have been missed.", "The remaining notes are on the crystal's structure and ground state.", "r²SCAN+rVV10 puts Cu's and Ag's filled d levels too high, so such a compound's gap is typically 0.6 to 1.1 eV too narrow, and can close."], "values": {"surface_energy_J_per_m2": 0.65, "ionisation_energy_eV": 5.42, "electron_affinity_eV": 4.03, "ionisation_energy_hse06_eV": 5.88, "electron_affinity_hse06_eV": 3.95, "gap_at_face_eV": 0.85, "filled_surface_states_above_valence_top_eV": 0.54, "tensile_surface_stress_averaged_over_directions_N_per_m": 0.6, "outer_atoms_move_out_from_slab_middle_A": {"Cu": -0.51}}, "structure": {"cell": {"a": 11.218, "b": 4.275, "c": 13.792}, "sites": [["Ba", "4c", 0.2188, 0.25, 0.005], ["La", "4c", 0.4873, 0.25, 0.7655], ["Cu", "4c", 0.2623, 0.25, 0.2831], ["Se", "4c", 0.0965, 0.25, 0.399], ["Se", "4c", 0.2435, 0.25, 0.6821], ["Se", "4c", 0.4467, 0.25, 0.3795]], "relaxed_in": "r²SCAN+rVV10", "starting_structure": "a calculated one from the Materials Project", "slab": {"atoms": 72, "thickness_A": 26.1, "surface_cell": {"a": 4.27, "b": 17.78, "gamma": 90.0}}}, "ground_state": {"method": "r²SCAN+rVV10", "program": "dft", "energy_above_hull_meV_per_atom": 0, "magnetic_order": "none"}, "notes_on_the_results": {"notes": ["The remaining notes are on the crystal's structure and ground state.", "An estimate puts this formula's other structure higher. It rests on a stored DFT result in the DFT code's r²SCAN, shifted by a fit to the scale of the DFT code's r²SCAN+rVV10. Only the shift depends on a structure that a learned potential relaxed."]}, "run_times": {"this_property": ["The learned potential PET-OMat, first guess at the structure, which DFT may not use (24 atoms): 12 s on 4 vCPUs (AMD EPYC).", "The learned potential PET-OMat, screening and relaxations of candidate slabs, 4 runs (at most 128 atoms): from 38 s (1 face) to 6.7 min (14 faces) on 16 vCPUs, summing to 9.3 min.", "r²SCAN+rVV10 relaxation in a fixed cell, 4 runs (cell with vacuum): from 27 s (48 atoms, 8 k-points, 4 steps) to 3.2 min (72 atoms, 12 k-points, 6 steps) on 16 vCPUs, summing to 5.2 min.", "r²SCAN+rVV10 relaxation in a fixed cell (24 atoms, 8 k-points, cell with vacuum, 6 steps): 83 s on 4 vCPUs (Intel Xeon Platinum 8488C).", "r²SCAN+rVV10 single point, 4 runs (cell with vacuum): from 13 s (24 atoms, 10 k-points) to 2.3 min (72 atoms, 14 k-points) on 16 vCPUs (Intel Xeon), summing to 3.6 min.", "r²SCAN+rVV10 single point, 6 runs: from 15 s (24 atoms, 6 k-points, cell with vacuum) to 72 s (24 atoms, 10 k-points, cell with vacuum) on 4 vCPUs, summing to 4.1 min.", "r²SCAN+rVV10 single point with band energies, 3 runs: from 17 s (24 atoms, 24 k-points, bands at 1 k-point) to 4.7 min (72 atoms, 14 k-points, bands at 21 k-points, cell with vacuum) on 16 vCPUs, summing to 6.7 min.", "r²SCAN+rVV10 single point with band energies (24 atoms, 12 k-points, bands at 1 k-point): 22 s on 4 vCPUs (Intel Xeon Platinum 8488C).", "HSE06 single point (24 atoms, 24 k-points): 34 s on 32 vCPUs (AMD EPYC).", "HSE06 single point, 2 runs (cell with vacuum): 49 s (24 atoms, 6 k-points) and 3.7 min (48 atoms, 4 k-points) on 16 vCPUs (Intel Xeon).", "Together these used 8.5 vCPU-hours.", "These runs were for 3 cuts of its faces together."]}}